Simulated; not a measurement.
{"formula": "Hf6Pt7Al16", "space_group": "Fm-3m", "property": "a calculation that gave no result", "of": {"calculation": "the Boltzmann equation for a metal", "settings": {"spin-orbit": true, "functional": "PBEsol"}}, "method": {"name": "An attempt at harmonic phonons and their coupling to the electrons by linear response in PBEsol, with spin–orbit coupling, and then at the Boltzmann equation", "program": "dft"}, "structure": {"cell": {"a": 12.305}, "sites": [["Hf", "24e", 0.3182, 0, 0], ["Pt", "4a", 0, 0, 0], ["Pt", "24d", 0, 0.25, 0.25], ["Al", "32f", 0.1201, 0.1201, 0.1201], ["Al", "32f", 0.3348, 0.3348, 0.3348]], "relaxed_in": "r²SCAN", "starting_structure": "a calculated one from the Materials Project"}, "ground_state": {"method": "r²SCAN", "program": "dft", "energy_above_hull_meV_per_atom": 0, "magnetic_order": "none"}, "notes_on_the_results": {"notes": ["It was stopped before it finished."]}, "run_times": {"this_calculation": ["PBEsol single point, 2 runs (29 atoms): 17 s (3×3×3 k-mesh) and 38 s (6×6×6 k-mesh) on 4 vCPUs (Intel Xeon).", "PBEsol relaxation (29 atoms, 5×5×5 k-mesh, 5 steps): 6 s on 16 vCPUs (AMD EPYC).", "PBEsol+SOC DFPT electron–phonon coupling with its ground state, Boltzmann resistivity and Eliashberg equations, unfinished (29 atoms, 108 k-points, 4-point q-mesh): 20 h on 60 vCPUs (Intel Xeon).", "Together these used 1200 vCPU-hours."]}}